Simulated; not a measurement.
{"formula": "K2Co(CO3)2·4H2O", "space_group": "P2_1/c", "property": "surface energy and band edges", "of": {"face": "(1 0 0)", "termination": "H, with O at 0.58 Å beneath it as cut"}, "method": {"name": "r²SCAN+U+rVV10 (U = 2.3 eV on Co) on a slab, with HSE06 for the band edges that are marked so", "program": "dft", "known_error": "Magnets with a gap are untested, and on ten faces of other crystals ionisation energies were on average 0.8 eV too low in r²SCAN and 0.4 eV off in HSE06, and up to 1.7 and 1.1 too low. No slab in those tests had a U."}, "notes": ["The slab was started in the crystal's magnetic order, and no other was tried at the face.", "The moments are sizes, for each element's outermost atoms, however deep those lie. Each is within a sphere whose radius is about 0.4 of its atom's shortest bond, so a change in that bond at the face changes the value by that alone.", "In the slab's middle, the orbitals that have a U started from the crystal's own filling. Near its faces they went on from a thinner slab's, which had started from that too. The free atoms were slightly shaken. The outer ions' other fillings weren't searched, and one may lie lower.", "The slab is bare and stoichiometric. A learned potential (PET-OMat) chose its cut and starting positions, from which r²SCAN+U+rVV10 relaxed it, with its middle held. A reconstruction may have been missed.", "The remaining notes are on the crystal's structure and ground state.", "In our tests on oxides, the gap in r²SCAN with a U missed measured ones by 0.5 eV on average, and was about as often too wide as too narrow.", "r²SCAN+U+rVV10 can choose the wrong magnetic order, or give one to a crystal that really has none."], "caution": "Some of these results are doubtful; see the notes after them.", "structure": {"cell": {"a": 6.674, "b": 6.151, "c": 12.075, "beta": 112.79}, "sites": [["K", "4e", 0.228, 0.1384, 0.3159], ["Co", "2a", 0, 0, 0], ["H", "4e", 0.1968, 0.6582, 0.3625], ["H", "4e", 0.2104, 0.6956, 0.9773], ["H", "4e", 0.3112, 0.1829, 0.574], ["H", "4e", 0.4315, 0.094, 0.1087], ["C", "4e", 0.2593, 0.6436, 0.1759], ["O", "4e", 0.1084, 0.727, 0.4033], ["O", "4e", 0.1235, 0.6975, 0.6508], ["O", "4e", 0.3009, 0.1619, 0.0487], ["O", "4e", 0.3169, 0.5484, 0.2782], ["O", "4e", 0.337, 0.5781, 0.0988]], "relaxed_in": "r²SCAN+U+rVV10 (U = 2.3 eV on Co)", "starting_structure": "a measured one from the Crystallography Open Database", "slab": {"atoms": 138, "thickness_A": 18.5, "surface_cell": {"a": 6.15, "b": 12.07, "gamma": 90.0}}}, "values": {"surface_energy_J_per_m2": 0.32, "ionisation_energy_eV": 5.27, "electron_affinity_eV": 1.5, "ionisation_energy_hse06_eV": 5.9, "electron_affinity_hse06_eV": 0.9, "gap_at_face_eV": 3.77, "tensile_surface_stress_averaged_over_directions_N_per_m": 0.0, "outer_atoms_move_out_from_slab_middle_A": {"H": -0.02}, "moment_within_spheres_of_topmost_atoms_μB": {"Co": 2.63}, "their_moment_within_spheres_in_the_crystal_μB": {"Co": 2.64}}, "ground_state": {"method": "r²SCAN+U+rVV10", "program": "dft", "energy_above_hull_meV_per_atom": 0, "magnetic_order": "ferromagnetic", "kind_of_order_is_decided_in_this_method": false}, "notes_on_the_results": {"notes": ["In HSE06 the crystal and the slab may have their open shells in different states, so its band edges are less sure.", "The cut breaks 5.4 K–O (2.70 Å) bonds per nm², besides 5.4 H···O (1.73 Å) hydrogen bonds, for the two new faces together.", "The remaining notes are on the crystal's structure and ground state.", "The magnetic order is undecided, since the lowest states are too close to rank with confidence."]}, "run_times": {"this_property": ["The learned potential PET-OMat, first guess at the structure, which DFT may not use (46 atoms): 17 s on 4 vCPUs (AMD EPYC).", "The learned potential PET-OMat, screening and relaxations of candidate slabs, 4 runs: from 5.4 min (at most 96 atoms, 1 face) to 23 min (at most 200 atoms, 8 faces) on 16 vCPUs (AMD EPYC), summing to 49 min.", "r²SCAN+U+rVV10 relaxation in a fixed cell, 9 runs (spin-polarised): from 62 s (46 atoms, 32 k-points, 6 steps) to 8.1 min (92 atoms, 6 k-points, cell with vacuum, 7 steps) on 16 vCPUs, summing to 28 min.", "r²SCAN+U+rVV10 single point, 12 runs (spin-polarised): from 21 s (46 atoms, 40 k-points) to 2.1 min (138 atoms, 8 k-points, cell with vacuum) on 16 vCPUs (AMD EPYC), summing to 12 min.", "r²SCAN+U+rVV10 single point with band energies, 5 runs (spin-polarised): from 12 s (46 atoms, 18 k-points, bands at 1 k-point) to 4.9 min (138 atoms, 8 k-points, bands at 17 k-points, cell with vacuum) on 16 vCPUs (AMD EPYC), summing to 14 min.", "HSE06 single point with band energies (46 atoms, 12 k-points, bands at 2 k-points, spin-polarised): 77 s on 16 vCPUs (AMD EPYC).", "HSE06 single point, 3 runs (92 atoms, spin-polarised, cell with vacuum): from 2.2 min (2 k-points) to 4.8 min (4 k-points) on 16 vCPUs (AMD EPYC), summing to 9.6 min.", "Together these used 31 vCPU-hours.", "These runs were for 3 cuts of its faces together."]}}